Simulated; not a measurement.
{"formula": "Sc3RuRh2", "space_group": "P4/mmm", "property": "Bader charges", "method": {"name": "r²SCAN, with Bader's analysis of the density", "program": "our DFT code", "known_error": "In our tests on over 100 crystals, our DFT code's and VASP's mean charges of an element differed by 0.01 e in the median, and by about 0.3 e at most, in perchlorates, where our DFT code's match a calculation with all the electrons."}, "notes": ["A Bader charge is not an oxidation state: in a salt it's usually smaller, and in an alloy it also counts how the atoms share the space.", "Our own script averages the atoms' charges, and gives any maximum of the density on a bond between two like atoms of a non-metal or metalloid to those atoms.", "Electrons between the atoms, as in an electride, count as an atom's unless the density has a maximum there."], "structure": {"cell": {"a": 3.205, "c": 9.596}, "sites": [["Sc", "1a", 0, 0, 0], ["Sc", "2g", 0, 0, 0.3376], ["Ru", "1d", 0.5, 0.5, 0.5], ["Rh", "2h", 0.5, 0.5, 0.165]], "relaxed_in": "r²SCAN", "starting_structure": "a calculated one from the Alexandria database"}, "values": {"mean_charges_e": {"Sc": 1.54, "Ru": -1.58, "Rh": -1.52}, "mean_basin_volumes_Å3": {"Sc": 10.0, "Ru": 22.7, "Rh": 22.8}}, "ground_state": {"method": "r²SCAN", "program": "our DFT code", "energy_above_hull_meV_per_atom": 1, "magnetic_order": "none"}, "run_times": {"this_property": ["Our DFT code, r²SCAN single point with Bader charges (6 atoms, 864 k-points): 13 s on 4 vCPUs (AMD EPYC)."]}}